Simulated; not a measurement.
{"formula": "Mg5Al7O16", "space_group": "P2/m", "property": "relaxed structure and formation energy", "method": {"name": "r²SCAN", "program": "dft", "known_error": "On oxides and halides in our tests, it missed measured formation enthalpies by 0.07 eV per atom and volumes by 1% on average. Its competing phases and elements may have used any of our builds. Put on one zero, their energies agreed within 0.13 meV per atom in nine of ten, but about one magnetic run in fifty ended in another state."}, "notes": ["A learned potential took the relaxation's first steps, and DFT finished it. No distortion of lower symmetry was looked for, except any that an order of spins or orbitals brings, so the crystal may be unstable against one.", "The hull is built from a list of measured and predicted phases of these elements, in the same method. Most of those were relaxed by a learned potential and then loosely by DFT, which in a few left the potential's cell as it was.", "The states at the Fermi level are averaged over about 0.1 eV.", "A label such as Mg1 counts that element's sites, in the structure's order.", "The formation energy is relative to hcp Mg, fcc Al and O₂ molecules.", "Our list of phases has no other structure of this formula, so none was compared.", "The relaxed crystal is itself among the listed phases, one from the Materials Project.", "Without a U, r²SCAN can turn an insulating oxide or halide with moments into a metal.", "r²SCAN can give a metal moments that are too large, or that the real one lacks, and can choose the wrong order."], "caution": "Some of these results are doubtful; see the notes after them.", "values": {"formation_energy_eV_per_atom": -3.11, "energy_above_hull_meV_per_atom": 56, "cohesive_energy_eV_per_atom": 5.94, "band_gap_eV": 0.0, "states_at_fermi_level_per_eV_per_atom": 0.22, "unenhanced_sommerfeld_coefficient_mJ_per_K2_per_mol_of_atoms": 0.53, "density_g_per_cm3": 3.49, "volume_Å3_per_atom": 9.62, "magnetic_order": "ferromagnetic", "kind_of_order_is_decided_in_this_method": false, "net_moment_μB_per_formula_unit": 1.0, "dimensions_of_bonding": 3, "is_polar": false, "nearest_neighbours_Å": {"Al–O": 1.89, "Mg–O": 1.94}, "neighbours": {"Mg1": "6 O at 2.05 Å [MgO₆ octahedron, angles 80 to 100°]", "Mg2 and Mg3": "4 O at 1.94 to 1.97 Å [MgO₄ tetrahedron, angles 104 to 114°]", "Al1, Al2, Al3 and Al4": "6 O at 1.89 to 1.94 Å [AlO₆ octahedron, angles 83 to 98°]", "O1 and O6": "2 Al at 1.90 Å and 2 Mg at 1.94 to 2.05 Å", "O2, O3, O4 and O5": "3 Al at 1.89 to 1.94 Å and 1 Mg at 1.94 to 1.97 Å"}, "shortest_distances_of_other_pairs_Å": {"Al–Al": 2.86, "Mg–Al": 2.87, "Mg–Mg": 3.36}, "lowest_mixture_of_other_formulas": [{"formula": "MgAl2O4", "space_group": "Fd-3m", "share_of_atoms": 0.875, "formation_energy_eV_per_atom": -3.254, "structure_is_from": "the Materials Project"}, {"formula": "MgO", "space_group": "Fm-3m", "share_of_atoms": 0.107, "formation_energy_eV_per_atom": -2.973, "structure_is_from": "the Materials Project"}, {"formula": "O2", "space_group": "C2/m", "share_of_atoms": 0.018, "formation_energy_eV_per_atom": -0.028, "structure_is_from": "the Materials Project"}], "energy_above_that_mixture_meV_per_atom": 56}, "structure": {"cell": {"a": 5.748, "b": 5.74, "c": 8.161, "beta": 90.94}, "sites": [["Mg", "1a", 0, 0, 0], ["Mg", "2m", 0.2464, 0, 0.3772], ["Mg", "2n", 0.2482, 0.5, 0.1261], ["Al", "1d", 0.5, 0, 0], ["Al", "1f", 0, 0.5, 0.5], ["Al", "1h", 0.5, 0.5, 0.5], ["Al", "4o", 0.257, 0.2504, 0.7473], ["O", "2m", 0.0419, 0, 0.7507], ["O", "2m", 0.4818, 0, 0.7629], ["O", "2n", 0.0305, 0.5, 0.7357], ["O", "2n", 0.4777, 0.5, 0.7313], ["O", "4o", 0.2504, 0.2789, 0.5126], ["O", "4o", 0.2671, 0.2333, 0.9795]], "relaxed_in": "r²SCAN", "before_relaxation": {"source": "a calculated one from the Materials Project", "space_group": "P2/m", "cell": {"a": 5.819, "b": 5.799, "c": 8.236, "beta": 90.88}, "sites": [["Mg", "1a", 0, 0, 0], ["Mg", "2m", 0.2488, 0, 0.3774], ["Mg", "2n", 0.2517, 0.5, 0.1263], ["Al", "1d", 0.5, 0, 0], ["Al", "1f", 0, 0.5, 0.5], ["Al", "1h", 0.5, 0.5, 0.5], ["Al", "4o", 0.2544, 0.2502, 0.7477], ["O", "2m", 0.04, 0, 0.75], ["O", "2m", 0.479, 0, 0.7622], ["O", "2n", 0.0283, 0.5, 0.7359], ["O", "2n", 0.4747, 0.5, 0.7311], ["O", "4o", 0.2501, 0.2793, 0.5124], ["O", "4o", 0.2673, 0.2326, 0.9795]]}}, "notes_on_the_results": {"notes": ["A rougher run with slight opposed spins ended close enough in energy to parallel spins that those may not be the lowest, so the kind of order isn't decided.", "Through its 6 O, Mg1 shares edges with 6 Al, and corners with 6 Mg (Mg–O–Mg 115°). Through its 4 O, Mg2 shares corners with 1 Mg (Mg–O–Mg 115°) and 11 Al. Through its 4 O, Mg3 shares corners with 2 Mg (Mg–O–Mg 115°) and 10 Al. Through its 6 O, Al1 shares edges with 2 Mg and 4 Al, and corners with 6 Mg. Through their 6 O, Al2 and Al3 each share edges with 6 Al, and corners with 6 Mg. Through its 6 O, Al4 shares edges with 1 Mg and 5 Al, and corners with 6 Mg.", "Its Fermi level lies about 0.2 eV below a gap of about 5.8 eV, with 1 hole between them for every 28 atoms. A functional without exact exchange, or a high symmetry, can spread out a carrier that the real crystal traps."]}, "run_times": {"relaxation_and_ground_state": ["The learned potential PET-MAD, first guess at the structure, which DFT may not use (28 atoms): 21 s on 4 vCPUs (Intel Xeon).", "r²SCAN single point, 7 runs: from 7 s (28 atoms, 72 k-points, spin-polarised, light settings) to 33 s (28 atoms, 350 k-points, spin-polarised) on 16 vCPUs (AMD EPYC), summing to 1.7 min.", "r²SCAN single point, 6 runs (28 atoms, 72 k-points, light settings): from 10 s to 48 s (spin-polarised) on 4 vCPUs, summing to 2.4 min.", "r²SCAN single point (28 atoms, 72 k-points, spin-polarised, light settings): 3 s on one H100 GPU.", "r²SCAN relaxation, 2 runs (28 atoms, 150 k-points): 19 s (5 steps) and 28 s (spin-polarised, 6 steps) on 16 vCPUs (AMD EPYC).", "r²SCAN single point with band energies, 2 runs (28 atoms, 350 k-points, spin-polarised): 32 s (bands at 30 k-points) and 39 s (bands at 226 k-points) on 16 vCPUs (AMD EPYC).", "Together these used 70 vCPU-minutes and 3 s of an H100."]}}